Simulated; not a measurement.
{"formula": "Sr2EuSe3", "space_group": "P-3m1", "property": "magnetic ground state among collinear orders", "method": {"name": "r²SCAN+rVV10", "program": "dft", "known_error": "On compounds whose moments are Eu's in our tests, it told rightly whether a magnet has a net moment or is an antiferromagnet in 40 of 65, gave a net moment to 25 of the 51 antiferromagnets, and gave moments to all 6 that have no magnetic order. Its competing phases and elements may have used any of our builds. Put on one zero, their energies agreed within 0.13 meV per atom in nine of ten, but about one magnetic run in fifty ended in another state."}, "notes": ["The moments are spins alone, and a site's is that within a sphere whose radius is about 0.4 of its atom's shortest bond.", "A label such as Se2 counts that element's sites, in the structure's order.", "The polarisation is averaged over about 0.1 eV.", "r²SCAN can make the volume of a compound of divalent Eu 5% too small."], "caution": "Some of these results are doubtful; see the notes after them.", "structure": {"cell": {"a": 4.378, "c": 10.739}, "sites": [["Sr", "2d", "1/3", "2/3", 0.3315], ["Eu", "1a", 0, 0, 0], ["Se", "1b", 0, 0, 0.5], ["Se", "2d", "1/3", "2/3", 0.8379]], "relaxed_in": "r²SCAN+rVV10", "starting_structure": "a calculated one from the Open Quantum Materials Database"}, "values": {"magnetic_order": "ferromagnetic", "kind_of_order_is_decided_in_this_method": false, "net_moment_μB_per_formula_unit": 7.0, "magnetisation_T": 0.46, "site_moments_μB": {"Eu": 6.85, "Se2": -0.03}, "spin_polarisation_at_fermi_level_percent": 98, "whole_band_gap_of_the_insulating_spin_eV": 2.56, "list_of_orders": [{"order": "parallel spins", "energy_meV_per_magnetic_atom": 0}, {"order": "spins opposed in none of the Eu–Eu pairs at 4.38 Å and all at 10.74 Å", "energy_meV_per_magnetic_atom": 1.1}, {"order": "spins opposed in 2/3 of the Eu–Eu pairs at 4.38 Å and none at 10.74 Å", "energy_meV_per_magnetic_atom": 11.4}, {"order": "spins opposed in 2/3 of the Eu–Eu pairs at 4.38 Å and half at 10.74 Å", "energy_meV_per_magnetic_atom": 11.4}]}, "ground_state": {"method": "r²SCAN+rVV10", "program": "dft", "energy_above_hull_meV_per_atom": 8}, "notes_on_the_results": {"notes": ["By their coarse meshes of k-points, the list's energies can be several meV off.", "The magnetic order is undecided, since the lowest states are too close to rank with confidence. One of them has opposed spins and no net moment, and the values are for another.", "This is the lowest state found from nine collinear starts. The list's distances and energies, per Eu, are from rougher runs with fewer k-points, on the structure relaxed from parallel spins. With the full k-points, and relaxed only where that promised a gain, the best other state lies 0.6 meV per Eu higher. The list leaves out further states, from +11.4 up.", "It is a half-metal, with its gap in the minority spin. r²SCAN puts europium's filled 4f states too high, which often closes a gap, and then makes its magnetic order and spin polarisation unreliable. In that functional the crystal's electrons nearly fill whole bands, so the real one may well be a semiconductor.", "r²SCAN+rVV10 can choose the wrong magnetic order in a metal."]}}